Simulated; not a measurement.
{"film": "amorphous In–Zn oxide (In:Zn = 5:1)", "defect": "one H in an oxygen vacancy", "method": "Plane-wave PAW DFT in VASP 6.6.1, with the potentials In_d, Ga_d_GW, Zn, O and H, at 450 eV, in a periodic amorphous cell of about 72 metal atoms, made self-consistent at the one k-point (¼, ¼, ¼). Each run begins with a rough one in PBEsol, which in a charged cell gives a BRMIX warning, as it starts from neutral atoms. Every run is a single point at a structure that r²SCAN relaxed in our DFT code, in a cell that a learned potential had quenched. A defect's structure is a minimum from a search about one site. It needn't be the lowest there, nor its charge the stable one. The cell has one defect for about 100 O, and a uniform background cancels any charge. Its O are matched to the perfect film's by the least movement, which also names any vacant site, and a distance from the defect is from the nearest of that site and its H. r²SCAN and LAK are meta-GGAs, and HSE06 is a screened hybrid. A quadrupole coupling, as NMR sees it, is C_Q = eQV_zz/h, where V_zz is the largest principal value in size of the electric field gradient at the nucleus, with the atoms at rest and no spin. η is that tensor's asymmetry, from 0 to 1, and near 1 the sign of C_Q means little. Q is 2.85783 for ²H, −25.58 for ¹⁷O, 772 for ¹¹⁵In, 107 for ⁷¹Ga and 122 for ⁶⁷Zn, in mb (Pyykkö, Mol. Phys. 116, 1328, 2018), the last good to 8%. The cores are frozen, so their polarisation is left out. The atoms described are any H, any hydroxyl's O, the nearest metal to any H on metal and, where electrons are trapped, the nearby metal or pair of metals whose spheres gain most s electrons in r²SCAN. Beside an H, those must also match the metals that hold the electrons in our DFT code. If that leaves no O or no metal, the most changed one is added, which is that within 4 Å whose 1s level the defect moves most, up or down. In, Ga and Zn count as bonded to O within 2.65, 2.35 and 2.5 Å, and to H within 2.45, 2.2 and 2.25, and H to O within 1.3.", "film's_making": "The film is modelled by 7 cubic, periodic and stoichiometric cells of 174 atoms, with no surface and no hydrogen of their own. A learned potential cooled each from a melt, at 30 K/ps from 1,900 to 700 K, at no pressure. Most compositions were cooled more slowly, but those like this one then tend to crystallise. 1 more of this film's cells was dropped for beginning to crystallise. r²SCAN relaxed the cells to zero pressure, though a cube keeps a shear stress of about 1 GPa, and aged them: it put a vacancy (neutral, and +2) or a proton at each O, or a hydride beside each metal atom, relaxed, undid that and relaxed again, and kept any form that was over 0.04 eV lower with no O–O or metal–metal bond. A wider search can still find lower ones. A sputtered or ALD film isn't made so, and its structure may differ.", "known_errors": "Against PySCF's r²SCAN with all electrons in 11 small molecules, the gradients at In, Ga and Zn were on average 10 to 12% too small with the usual potentials, and 2 to 4% with semicore ones, which free the next s and p shells. With either they were about 4% too small at O, and 3% too large at H. In four cells of amorphous InGaZnO₄, semicore potentials raised In's by 10%, Ga's by 9% and Zn's by 4%. No value here is corrected for that. In five defects' cells with the usual potentials, a cutoff of 600 eV or four k-points moved an element's in r²SCAN by under 1% on average. No larger cell was tried, and no second code has repeated a film.", "lab_check": "Against seven measured couplings of Zn, Ga and O in crystalline oxides and hydroxides, r²SCAN's median miss was 20%, which misses our bar of 15%, LAK's 20% and HSE06's 18%. r²SCAN's were 20 to 26% too small at three Ga, 43% at the one Zn, and up to 17% too large at three O. With semicore potentials, which we tried afterwards, its median miss was 18%. We found none at In or H, or in a film.", "series": "Quadrupole couplings: single H atoms in oxygen vacancies in amorphous In–Zn oxide (In:Zn = 5:1)", "cell": {"name": "cell 5, site 156", "atoms_with_no_defect": "In60 Zn12 O102", "side_Å": 13.24, "film's_density_g/cm³": 6.63}, "charge": "+1", "hydrogen_is": "H on metal", "metals_about_the_vacant_site_in_the_perfect_film": "In3", "atoms_within_4_Å_of_the_defect_or_described_below,_by_their_numbers_in_this_cell,_xyz_in_Å": "the vacant site: 0.01 -0.39 0.09; H 173: 0.00 0.00 0.00; In 25: -0.16 0.73 -1.62; In 55: -0.22 0.65 2.09; O 135: 0.20 -1.47 2.13; In 0: -0.54 -2.70 0.66; O 124: -2.33 -0.03 -1.64; O 77: 2.09 1.50 -1.38; O 78: 0.71 2.47 1.41; O 94: -0.71 -2.86 -1.42; Zn 63: 2.09 -1.50 2.05; O 116: 2.99 0.03 1.16; O 136: -2.18 0.33 2.40; O 170: -0.23 2.72 -2.07; O 123: -2.33 2.58 0.40; O 167: -0.23 -0.22 -3.51; O 137: -2.68 -2.64 0.43; In 33: 2.99 1.98 0.50; In 36: -1.71 -1.72 -3.04; O 104: 1.25 0.70 3.64", "nuclei": [{"nucleus": "²H of atom 173", "is": "an H on metal", "neighbours_(and_how_many_O_each_metal_has)": "In at 1.78 Å (4 O), In at 2.20 Å (4 O); nearest O at 2.59 and 2.85 Å", "C_Q_MHz": {"r²SCAN": 0.058, "LAK": 0.061, "HSE06": 0.059}, "η": {"r²SCAN": 0.19, "LAK": 0.18, "HSE06": 0.2}}, {"nucleus": "¹⁷O of atom 135", "is": "the most changed O within 4 Å", "neighbours_(and_how_many_O_each_metal_has)": "Zn at 1.89 Å (4 O), In at 2.06 Å (5 O), In at 2.16 Å (4 O), In at 2.45 Å (6 O)", "from_the_defect_Å": 2.31, "in_the_perfect_film": "Zn at 1.89 Å (4 O), In at 2.13 Å (6 O), In at 2.19 Å (6 O), In at 2.23 Å (5 O)", "moved_from_there_Å": 0.33, "in_the_perfect_film_in_r²SCAN": {"C_Q_MHz": -1.88, "η": 0.68}, "C_Q_MHz": {"r²SCAN": -1.5, "LAK": -1.35, "HSE06": -1.65}, "η": {"r²SCAN": 0.75, "LAK": 0.85, "HSE06": 0.62}}, {"nucleus": "¹¹⁵In of atom 25", "is": "the nearest metal to an H on metal", "neighbours": "O at 2.04, 2.11, 2.31 and 2.39 Å; H at 1.78 Å; nearest metal In at 3.23 Å", "from_the_defect_Å": 1.78, "in_the_perfect_film": "O at 2.03, 2.05, 2.12, 2.31 and 2.39 Å; nearest metal In at 3.22 Å", "moved_from_there_Å": 0.05, "in_the_perfect_film_in_r²SCAN": {"C_Q_MHz": -318, "η": 0.94}, "C_Q_MHz": {"r²SCAN": 331, "LAK": 325, "HSE06": 347}, "η": {"r²SCAN": 0.91, "LAK": 0.91, "HSE06": 0.88}}], "other_atoms_within_4_Å": {"columns": "the atom (and its neighbours), its distance from the defect in Å, C_Q in MHz in the perfect film in r²SCAN, the same here in r²SCAN, LAK and HSE06, and η here in r²SCAN", "rows": ["In 55 (4 O and 1 H, was 5 O) 2.20 132 264 261 282 0.99", "In 0 (5 O, was 6 O) 2.44 -176 -226 -224 -238 0.96", "O 124 (In4) 2.85 2.64 2.66 2.47 2.78 0.24", "O 77 (In4) 2.92 1.26 1.28 1.29 1.31 0.56", "O 78 (In4) 2.93 -2.74 3.38 3.18 3.51 0.70", "O 94 (In4) 2.98 1.61 -2.46 -2.19 -2.65 0.61", "Zn 63 (4 O) 3.06 -23.2 -20.5 -20.8 -21.5 0.48", "O 116 (In3Zn) 3.19 -1.18 -1.14 0.98 -1.20 0.90", "O 136 (In3) 3.26 -4.67 -4.96 -4.65 -5.23 0.74", "O 170 (In3) 3.43 4.42 4.29 3.98 4.53 0.43", "O 123 (In3) 3.50 2.93 2.99 2.65 3.23 0.83", "O 167 (In4) 3.52 2.96 3.03 2.82 3.22 0.82", "O 137 (In4) 3.53 1.46 -1.29 1.27 -1.35 0.99", "In 33 (6 O) 3.63 315 319 316 333 0.75", "In 36 (6 O) 3.82 127 119 117 124 0.56", "O 104 (In3) 3.91 3.80 3.46 3.21 3.64 0.56"]}, "run_times": ["r²SCAN ground state, with core levels and field gradients, in VASP, 2 runs (174 atoms): 475 to 926 s each on 16 vCPUs (AMD EPYC, Intel Xeon).", "LAK ground state, with core levels and field gradients, in VASP (174 atoms): 505 s on 16 vCPUs (AMD EPYC).", "HSE06 ground state, with core levels and field gradients, in VASP (174 atoms): 3,380 s on 16 vCPUs (AMD EPYC)."]}